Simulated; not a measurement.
{"formula": "Y3Fe6CoNi2", "space_group": "R-3m", "property": "plasma frequency and Fermi velocity", "method": {"name": "r²SCAN", "program": "The DFT code and BoltzTraP2 26.3.1", "known_error": "In our tests on 28 metals, its plasma frequencies missed the measured ones by 13% in the median and were mostly too high, most of all in the magnets Fe and FeSn, at 1.7 and 2.6 times the measured."}, "notes": ["BoltzTraP2 interpolated the bands from 290 irreducible k-points. The sums over the Fermi surface are at 300 K, without spin–orbit coupling. The plasma frequency is Drude's, unscreened. All electrons are taken to have one mean free path λ, which isn't calculated. Correlations that make electrons heavier are left out.", "These are the figures of the magnetic order that is given, and can change much with that order.", "The remaining notes are on the crystal's structure and ground state.", "r²SCAN puts the magnetic metals Cr, Fe and Co too low in energy beside many of their compounds, so one that has been made can seem unstable, most of all where that element is among its competing phases.", "r²SCAN can give a metal moments that are too large, or that the real one lacks, and can choose the wrong order."], "values": {"plasma_frequency_eV": 2.95, "rms_fermi_velocity_1e5_m_per_s": 2.96, "resistivity_times_mean_free_path_1e-16_ohm_m2": 21.5, "spin_polarisation_of_current_percent": 68}, "structure": {"cell": {"a": 5.097, "c": 24.629}, "sites": [["Y", "3a", 0, 0, 0], ["Y", "6c", 0, 0, 0.1421], ["Fe", "18h", 0.1657, 0.8343, 0.4152], ["Co", "3b", 0, 0, 0.5], ["Ni", "6c", 0, 0, 0.3318]], "relaxed_in": "r²SCAN", "starting_structure": "a calculated one from the Open Quantum Materials Database"}, "ground_state": {"method": "r²SCAN", "program": "dft", "energy_above_hull_meV_per_atom": 91, "magnetic_order": "ferromagnetic"}, "notes_on_the_results": {"notes": ["The resistivity times λ is 21.2 × 10⁻¹⁶ Ω m² in the ab plane and 22.1 along c, with a harmonic mean of 21.5.", "The mean plasma frequency is 2.71 eV for the majority spin and 1.18 eV for the minority spin, which add in squares. In these sums the two spins have 0.20 and 0.38 states per eV and atom, with root-mean-square velocities of 4.62 and 1.46 × 10⁵ m/s. With one relaxation time, the current's spin polarisation is 68%, in favour of the majority spin."]}, "run_times": {"this_property": ["r²SCAN single point with band energies, 5 runs (12 atoms, 512 k-points, spin-polarised): from 31 s (bands at 320 k-points) to 75 s (bands at 290 k-points) on 16 vCPUs, summing to 3.8 min.", "BoltzTraP2, band interpolation and Boltzmann transport, 3 runs (12 atoms): from 8 s (15 bands, 58 irreducible k-points) to 8 s (16 bands, 290 irreducible k-points) on 4 vCPUs (Intel Xeon), summing to 24 s.", "Together these used 63 vCPU-minutes."]}}